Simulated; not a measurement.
{"formula": "CsIF2", "space_group": "P6_3/mmc", "property": "spin–orbit splittings at the band edges", "method": {"name": "r²SCAN with spin–orbit coupling", "program": "dft", "known_error": "In our tests on 11 semiconductors with no atom heavier than tellurium, r²SCAN's split-off energies were typically 5% under the measured ones (in Carrier and Wei, arXiv:cond-mat/0403409), while its gaps are usually too narrow, and its spin splittings have had only one test against measurement (Sakano et al., arXiv:1205.3005)."}, "notes": ["The bands, and so the gap, were made self-consistent with spin–orbit coupling, with no atom moved.", "The crystal has an inversion, which with time reversal keeps every level twofold, so no band's spins are split.", "The remaining notes are on the crystal's structure and ground state.", "The gap of a halide in r²SCAN is typically 25 to 35% too narrow, by our tests.", "With spin–orbit coupling a gap in r²SCAN is usually too narrow, so it needn't be nearer the real one than the gap without."], "values": {"r²SCAN_gap_without_the_coupling_eV": 3.0, "r²SCAN_gap_with_the_coupling_eV": 2.73, "valence_top_at": "Γ", "conduction_bottom_at": "Γ", "valence_spin_splitting_meV": 0, "valence_spin_splitting_coefficient_α_eV_Å": 0, "conduction_spin_splitting_meV": 0, "conduction_spin_splitting_coefficient_α_eV_Å": 0}, "structure": {"cell": {"a": 4.981, "c": 12.269}, "sites": [["Cs", "2a", 0, 0, 0], ["I", "2c", "1/3", "2/3", 0.25], ["F", "4f", "1/3", "2/3", 0.0785]], "relaxed_in": "r²SCAN", "starting_structure": "a calculated one from the Alexandria database"}, "ground_state": {"method": "r²SCAN", "program": "dft", "energy_above_hull_meV_per_atom": 0, "magnetic_order": "none"}, "notes_on_the_results": {"notes": ["Without the coupling, neither edge is a threefold level that lies clear of the other bands, so no split-off energy is given."]}, "run_times": {"this_property": ["r²SCAN+SOC single point with band energies (8 atoms, 50 k-points, with a search for the band edges over many further k-points): 5 s on 16 vCPUs (Intel Xeon)."]}}